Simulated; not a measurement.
{"formula": "AgInO2", "space_group": "R-3m", "property": "an insulator's quasiparticle gap, as photoemission measures it", "method": {"name": "G₀W₀, starting from the crystal as relaxed in r²SCAN", "program": "dft", "settings": {"start": "HSE06"}, "as_run": ["G₀W₀ from HSE06, by the DFT code, on the structure that r²SCAN relaxed in the DFT code, with the screening's full dependence on frequency and without spin–orbit coupling or phonons."], "by_quantity": ["band gap, least direct gap: G₀W₀ from HSE06"], "in_general": "One step of many-body perturbation theory corrects a starting functional's band edges for screened exchange and correlation. Excitons, phonons and spin–orbit coupling, which usually lower absorption edges, are left out. Started from r²SCAN it averaged 0.1 eV above 24 simple solids' measured gaps, and started from HSE06 0.3, scattering by 0.2. Those tests extrapolated the basis, where this calculation takes the DFT code's correction for it, and their errors needn't hold where compact d or f levels form a band edge. The DFT code calculates the quasiparticle levels. Our own scripts extrapolate them in k-points, apply the DFT code's correction for the incomplete basis, interpolate the corrections onto the crystal's denser bands, and for heavy atoms may estimate spin–orbit coupling from its effect in r²SCAN."}, "notes": ["G₀W₀ from HSE06, by the DFT code, on the structure that r²SCAN relaxed in the DFT code, with the screening's full dependence on frequency and without spin–orbit coupling or phonons."], "caution": "Some of these results are doubtful; see the notes after them.", "values": {"band_gap_by_G₀W₀_from_HSE06_in_eV": 2.47, "least_direct_gap_by_G₀W₀_from_HSE06_in_eV": 3.24, "excess_of_the_least_direct_gap_over_the_band_gap_by_G₀W₀_from_HSE06_in_eV": 0.77}, "structure": {"cell": {"a": 3.284, "c": 18.951}, "sites": [["Ag", "3a", 0, 0, 0], ["In", "3b", 0, 0, 0.5], ["O", "6c", 0, 0, 0.11]], "relaxed_in": "r²SCAN", "starting_structure": "a measured one from the Crystallography Open Database"}, "notes_on_the_results": {"notes": ["Band gap by G₀W₀: 2.47 eV, indirect, from a point near k = (0.2, 0.4, 1) to Γ. The least direct gap is 3.24 eV, at Γ. Here k is in the reciprocal axes of the conventional cell.", "In HSE06, G₀W₀'s two edge states lie 1.62 eV apart. With bare exact exchange in place of HSE06's exchange and correlation they would lie 8.6 eV apart, so screening takes back 6.1 eV. The quasiparticles' weights Z are 0.79 at the top and 0.83 at the bottom.", "Convergence: 400 k-points, with the screening and the empty bands cut off at 100 eV, give an unconverged 2.05 eV between the final edge states. Extrapolating the mesh, from 196 and 400 points, changes that by −0.01 eV. The DFT code's own correction for the incomplete basis, taken from two further runs on that finer mesh, one without it and one with it and with the program's own choice of bands and screening cutoff, changes those states' separation by +0.43 eV. The numerical error is about ±0.25 eV, mostly from the basis. That error's share from the basis isn't measured for this crystal, but is taken as 40% of the correction, and at least 0.25 eV.", "The compact d levels of Ag converge very slowly with the basis in GW, so where they form a band edge, the gap rests on the DFT code's correction for that basis, and may be off by a few tenths of an eV. Spin–orbit coupling changes r²SCAN's gap by under 0.02 eV."], "on_the_method": {"caveats": ["The compact d levels of Ag converge very slowly with the basis in GW, so where they form a band edge, the gap rests on the DFT code's correction for that basis, and may be off by a few tenths of an eV.", "The numerical error is about ±0.25 eV, mostly from the basis. That error's share from the basis isn't measured for this crystal, but is taken as 40% of the correction, and at least 0.25 eV."], "uncertainty_of_the_calculation": {"band gap": "0.25 eV"}}}, "run_times": {"this_calculation": ["G₀W₀@HSE06 quasiparticle energies with their ground state (4 atoms, 196 k-points, 156 bands, 100 eV screening cutoff): 20 s on 4 vCPUs (AMD EPYC).", "G₀W₀@HSE06 quasiparticle energies with their ground state (4 atoms, 400 k-points, 156 bands, 100 eV screening cutoff): 16 s on 16 vCPUs (AMD EPYC).", "G₀W₀@HSE06 quasiparticle energies without the basis correction, with their ground state (4 atoms, 400 k-points, 156 bands, 100 eV screening cutoff): 4.4 min on 16 vCPUs (Intel Xeon).", "G₀W₀@HSE06 quasiparticle energies with the basis correction, with their ground state (4 atoms, 400 k-points, 113 bands, 100 eV screening cutoff): 1.7 min on 16 vCPUs (Intel Xeon).", "r²SCAN single point with band energies, 2 runs (4 atoms, 400 k-points): 4 s (bands at 69 k-points) and 4 s (bands at 2 k-points) on 4 vCPUs (AMD EPYC).", "r²SCAN+SOC single point with band energies (4 atoms, 256 k-points, with a search for the band edges over many further k-points): 6 s on 4 vCPUs (AMD EPYC).", "Together these used 1.7 vCPU-hours."]}}